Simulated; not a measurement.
{"formula": "NaSrInBr4", "space_group": "Imma", "property": "electric field gradients and quadrupole couplings", "method": {"name": "r²SCAN+rVV10", "program": "dft", "known_error": "In our tests on 74 crystals, 83 quadrupole couplings of various elements lay typically 10% from the measured ones, and within 25% four times in five, though small ones can be far off."}, "notes": ["The gradients are for atoms at rest. Vzz is the tensor's principal value of largest size. A coupling is the size of eQVzz/h, for the isotope's tabulated quadrupole moment Q (Stone, IAEA, INDC(NDS)-0833, 2021). A site's number counts its element's sites in the structure's order.", "Spin–orbit coupling is left out, which can move the gradients at and beside In. In our tests it moved some heavy elements' by next to nothing, and Bi's in Bi₂Se₃ by over half.", "The remaining notes are on the crystal's structure and ground state.", "The gap of a halide in r²SCAN+rVV10 is typically 25 to 35% too narrow, by our tests."], "caution": "Some of these results are doubtful; see the notes after them.", "structure": {"cell": {"a": 8.52, "b": 10.059, "c": 11.285}, "sites": [["Na", "4c", 0.25, 0.25, 0.25], ["Sr", "4a", 0, 0, 0], ["In", "4e", 0, 0.25, 0.6923], ["Br", "8h", 0, 0.056, 0.2617], ["Br", "8i", 0.2202, 0.25, -0.0155]], "relaxed_in": "r²SCAN+rVV10", "starting_structure": "a calculated one from the Alexandria database"}, "values": {"sites": {"Na": {"Vzz_1e21_V_per_m2": 0.48, "asymmetry": 0.58, "isotope": "23Na", "quadrupole_coupling_size_MHz": 1.2, "highest_NQR_line_MHz": 0.635}, "Sr": {"Vzz_1e21_V_per_m2": 5.36, "asymmetry": 0.95, "isotope": "87Sr", "quadrupole_coupling_size_MHz": 39.5, "highest_NQR_line_MHz": 6.08}, "In": {"Vzz_1e21_V_per_m2": -3.86, "asymmetry": 0.04, "isotope": "115In", "quadrupole_coupling_size_MHz": 72.0, "highest_NQR_line_MHz": 12.0}, "Br1": {"Vzz_1e21_V_per_m2": -2.1, "asymmetry": 0.8, "Vzz_axis": "along a", "isotope": "79Br", "quadrupole_coupling_size_MHz": 15.7, "highest_NQR_line_MHz": 8.64}, "Br2": {"Vzz_1e21_V_per_m2": -5.02, "asymmetry": 0.18, "Vzz_axis": "at 41° to its shortest bond (to Na)", "isotope": "79Br", "quadrupole_coupling_size_MHz": 37.4, "highest_NQR_line_MHz": 18.8}}}, "ground_state": {"method": "r²SCAN+rVV10", "program": "dft", "energy_above_hull_meV_per_atom": 90, "magnetic_order": "none"}, "notes_on_the_results": {"notes": ["By Löwdin's projections, Br1's p orbital along the axis of Vzz holds 1.88 electrons, and the two across it 1.83 each on average; Br2's p orbital along the axis of Vzz holds 1.85 electrons, and the two across it 1.80 each on average. These counts move charge from anions to cations, so they compare only between sites with like neighbours, and to about 0.03 electron. In our tests an imbalance of under 0.2 electron followed the gradient poorly.", "Where the asymmetry is near 1, Vzz's sign and axis say little.", "The remaining notes are on the crystal's structure and ground state.", "The crystal's relaxation moved far from the starting structure."]}, "run_times": {"this_property": ["r²SCAN+rVV10 single point with electric field gradients (14 atoms, 96 k-points): 10 s on 16 vCPUs (Intel Xeon).", "r²SCAN+rVV10 single point (14 atoms, 96 k-points): 19 s on 16 vCPUs (Intel Xeon).", "Together these used 7.7 vCPU-minutes."]}}